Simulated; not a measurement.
{"formula": "Bi3ScCr2O12", "space_group": "C2/c", "property": "relaxed structure and formation energy", "method": {"name": "r²SCAN", "program": "dft", "known_error": "On oxides and halides in our tests, it missed measured formation enthalpies by 0.07 eV per atom and volumes by 1% on average. Its competing phases and elements may have used any of our builds. Put on one zero, their energies agreed within 0.13 meV per atom in nine of ten, but about one magnetic run in fifty ended in another state."}, "notes": ["A learned potential took the relaxation's first steps, and DFT finished it. No distortion of lower symmetry was looked for, except any that an order of spins or orbitals brings, so the crystal may be unstable against one.", "The values with spin–orbit coupling rest on a further run, with no atom moved. All the others leave it out. In our tests on four compounds of Pb, formation energies lay 0.12 eV per atom below measured enthalpies on average without the coupling, and 0.03 below with it.", "The hull is built from a list of measured and predicted phases of these elements, in the same method. Most of those were relaxed by a learned potential and then loosely by DFT, which in a few left the potential's cell as it was.", "In our tests the cohesive energies of 22 transition metals missed by 0.4 eV per atom on average, and a compound carries its elements' errors in proportion.", "Without spin–orbit coupling, which lowers free atoms of Tl, Pb, Bi and Po, the cohesive energy is too high.", "A label such as Bi1 counts that element's sites, in the structure's order.", "Our list of phases has no other structure of this formula, so none was compared."], "structure": {"cell": {"a": 16.437, "b": 11.748, "c": 5.263, "beta": 102.79}, "sites": [["Bi", "4e", 0, 0.1692, 0.25], ["Bi", "8f", 0.1596, 0.3827, 0.4313], ["Sc", "4e", 0, 0.5855, 0.25], ["Cr", "8f", 0.1688, 0.1304, 0.9409], ["O", "8f", 0.0473, 0.3002, 0.5215], ["O", "8f", 0.0854, 0.4756, 0.0881], ["O", "8f", 0.0962, 0.0475, 0.7942], ["O", "8f", 0.1245, 0.2178, 0.1318], ["O", "8f", 0.2056, 0.2022, 0.7254], ["O", "8f", 0.2527, 0.4416, 0.8796]], "relaxed_in": "r²SCAN", "before_relaxation": {"source": "a guess, made by putting other elements into another crystal's structure, and relaxing or resizing it with learned potentials", "space_group": "C2/c", "cell": {"a": 16.36, "b": 11.871, "c": 5.272, "beta": 102.45}, "sites": [["Bi", "4e", 0, 0.1721, 0.25], ["Bi", "8f", 0.1608, 0.384, 0.4321], ["Sc", "4e", 0, 0.584, 0.25], ["Cr", "8f", 0.1705, 0.1328, 0.9502], ["O", "8f", 0.0478, 0.301, 0.5243], ["O", "8f", 0.0861, 0.4763, 0.0852], ["O", "8f", 0.0976, 0.0476, 0.816], ["O", "8f", 0.1258, 0.2206, 0.1389], ["O", "8f", 0.205, 0.2019, 0.7242], ["O", "8f", 0.2486, 0.436, 0.8711]]}}, "values": {"formation_energy_eV_per_atom": -1.949, "energy_above_hull_meV_per_atom": 0, "cohesive_energy_eV_per_atom": 4.83, "band_gap_eV": 2.07, "gap_is_direct": false, "least_direct_gap_eV": 2.18, "density_g_per_cm3": 6.49, "volume_Å3_per_atom": 13.76, "magnetic_order": "none", "formation_energy_with_spin_orbit_eV_per_atom": -1.867, "band_gap_with_spin_orbit_eV": 2.06, "least_direct_gap_with_spin_orbit_eV": 2.17, "dimensions_of_bonding": 3, "is_polar": false, "nearest_neighbours_Å": {"Cr–O": 1.6, "Sc–O": 2.07, "Bi–O": 2.13}, "neighbours": {"Bi1": "6 O (2 at 2.13, 2 at 2.34 and 2 at 2.98 Å) [2 more O at 3.28 Å]", "Bi2": "8 O at 2.23 to 2.72 Å", "Sc": "6 O (2 at 2.07, 2 at 2.13 and 2 at 2.21 Å)", "Cr": "4 O at 1.60 to 1.71 Å [CrO₄ tetrahedron]", "O1": "1 Sc at 2.07 Å and 2 Bi at 2.13 and 2.23 Å", "O2": "2 Sc at 2.13 and 2.21 Å and 2 Bi at 2.23 and 2.32 Å", "O3": "1 Cr at 1.60 Å and 1 Bi at 2.98 Å (Cr–O–Bi 152°)", "O4 and O6": "1 Cr at 1.65 to 1.71 Å and 2 Bi at 2.34 to 2.62 Å", "O5": "1 Cr at 1.63 Å and 2 Bi at 2.64 and 2.72 Å"}, "shortest_distances_of_other_pairs_Å": {"Sc–Sc": 3.31, "Bi–Sc": 3.43, "Bi–Cr": 3.54, "Bi–Bi": 3.6, "Cr–Cr": 3.83}, "lowest_mixture_of_other_formulas": [{"formula": "Bi6Cr2O15", "space_group": "Ccc2", "share_of_atoms": 0.639, "formation_energy_eV_per_atom": -1.559, "structure_is_from": "the Materials Project"}, {"formula": "Sc2Cr3O12", "space_group": "R32", "share_of_atoms": 0.315, "formation_energy_eV_per_atom": -2.385, "structure_is_from": "our own calculations"}, {"formula": "Sc2O3", "space_group": "Ia-3", "share_of_atoms": 0.046, "formation_energy_eV_per_atom": -3.857, "structure_is_from": "the Materials Project"}], "energy_above_that_mixture_meV_per_atom": -23}, "notes_on_the_results": {"notes": ["Through its 6 O, Bi1 shares edges with 2 Bi, and corners with 2 Sc and 4 Cr. Through its 8 O, Bi2 shares edges with 4 Bi and 2 Sc, and corners with 1 Sc and 5 Cr. Through its 6 O, Sc shares edges with 4 Bi and 2 Sc, and corners with 4 Bi. Through its 4 O, Cr shares corners with 7 Bi.", "The formation energy is relative to rhombohedral Bi, hcp Sc (ferromagnetic in r²SCAN, unlike the real metal; the moments lower that metal by about 40 meV per Sc atom), antiferromagnetic bcc Cr and O₂ molecules.", "The relaxed crystal is itself among the listed phases, one built by analogy with a form of Bi₃ScMo₂O₁₂.", "No moments survive from a start with parallel spins.", "The band gap is indirect, from a point near k = (1, 0, −0.38) to the zone-boundary point k = (1, 0, 0). The least direct gap lies at a point near k = (0.8, 0, −0.4). Here k is in the reciprocal axes of the conventional cell.", "Without spin–orbit coupling, a wide gap in r²SCAN of an oxide of Bi is typically within about 10% of the measured edge of absorption."]}, "run_times": {"relaxation_and_ground_state": ["The learned potential PET-OMat, first guess at the structure, which DFT may not use (36 atoms): 12 s on 4 vCPUs (AMD EPYC).", "r²SCAN single point (36 atoms, 24 k-points, spin-polarised): 18 s on 16 vCPUs (AMD EPYC).", "r²SCAN single point (36 atoms, 12 k-points): 17 s on 4 vCPUs (AMD EPYC).", "r²SCAN relaxation, 3 runs (36 atoms): from 23 s (24 k-points, 7 steps) to 30 s (105 k-points, 2 steps) on 16 vCPUs (AMD EPYC), summing to 81 s.", "r²SCAN single point with band energies, 3 runs (36 atoms, 24 k-points): from 13 s (bands at 15 k-points) to 21 s (bands at 54 k-points) on 16 vCPUs (AMD EPYC), summing to 51 s.", "r²SCAN+SOC single point with band energies (36 atoms, 12 k-points, bands at 11 k-points): 19 s on 16 vCPUs (AMD EPYC).", "Together these used 47 vCPU-minutes."]}}